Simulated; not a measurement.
{"material": "amorphous SiO₂/largely crystalline HfO₂ with an oxide layer of 75% Pb and 25% Ce", "family": "dipole layers between amorphous silica and largely crystalline hafnia", "design": {"dopant": "Pb", "codopant": "Ce", "share": 25}, "added_cations_1e14_per_cm2": {"Ce": 1.81, "Pb": 5.44}, "method": "Learned potentials made this structure. NEP89 quenched the two films, and PET-MAD relaxed them, and then, with every mass set to 25 u, melted the middle of the stack at 5000 K, held it at 3200 K for 4.5 ps, cooled it to 1400 K in 9 ps and then to 100 K, and relaxed it. r²SCAN at 500 eV (PAW, Γ point, dipole correction) then relaxed it for up to 12 steps, towards 0.12 eV/Å. Atoms tagged 0 stayed where the potentials put them, and those tagged 2 moved as one body. The undoped stacks' and crystalline oxides' values were calculated beforehand in the DFT code, with the same PAW files. A threshold shift is the vacuum step of a blank, which is the same stack with a layer of HfO₂, less this stack's.", "check_against_measurements": "This method missed its check: for six elements, differences between mean shifts were 0.32 V off, where 0.25 was allowed and predicting no change gives 0.44. That supports a large change's direction, and not its size. The other quantities are unchecked. No measured shift was compared for Ce. No measured shift was compared for Pb.", "limits": "There is no silicon channel, gate metal or fixed charge, and the layer was put at the interface by hand. The potentials have no explicit long-range electrostatics. PET-MAD's energies favour large dipoles more than r²SCAN's do, so it probably exaggerates differences between layers. The slab's free faces can set its gap. The melt's height is fixed by an assumed volume for each oxide, which the added thickness mostly repeats.", "note": "This is one small glass. Its step scatters from glass to glass by 0.6 to 1.2 V, depending on the layer, so only the mean of many is a prediction. A state's shares are as the DFT code divides it among the atoms, and another division would give other shares.", "zero_of_the_shifts": "The blank only adds HfO₂ to HfO₂, which should shift nothing, yet its vacuum step lies 0.26 ± 0.05 V from that of the stack with no layer, for an unknown cause. So the zero of these shifts is unsure by about that much, and those from the blank were mostly more negative than the measured ones.", "threshold_shift_of_all_cells_V": {"mean": -0.707, "standard_error": 0.065, "cells": 122, "mean_from_the_stack_with_no_layer": -0.448}, "r2SCAN": {"vacuum_step_hafnia_less_silica_eV": -1.227, "slab_gap_eV": 1.342, "highest_filled_state_shares": {"Si": 0.03, "O": 0.77, "Hf": 0.01, "Pb": 0.17, "Ce": 0.02}, "lowest_empty_state_shares": {"Si": 0.0, "O": 0.04, "Hf": 0.0, "Pb": 0.0, "Ce": 0.96}, "threshold_shift_V": -0.794, "largest_force_left_eV_per_angstrom": 0.058, "dopants": {"Ce": {"effective_coordination_number": 5.7, "oxygen_bond_angstrom": 2.301, "share_of_its_oxygens_on_Si": 0.4, "share_of_its_oxygens_on_Hf": 0.6}, "Pb": {"effective_coordination_number": 3.66, "oxygen_bond_angstrom": 2.367, "share_of_its_oxygens_on_Si": 0.43, "share_of_its_oxygens_on_Hf": 0.65}}, "Si_O_Si_bridges": 41, "oxygens_on_one_Si": 14, "O_O_bonds": 0}, "structure_from_the_learned_potentials": {"cell_angstrom": [10.5, 10.5, 30.0], "elements": "Si O O Si O O Si O O O O O O O O O O O Si Si O Si O O O O Si Si O O Si O O Si Si O Si O Si Si O O O O Si Si O O O O O O O Si Si O O O Si Si Si O O Si O O O Si O O O Si O Hf Hf O Hf O O O Hf O O Hf O O O O O O Hf Hf Hf O O O O Hf O Hf Hf O O Hf Hf O O Hf O Hf Hf O Hf O Hf O Hf O O O O O Hf O O Hf O O O Hf O O O O O O O O O O O Hf O Hf Pb Pb O O O O O O O Pb Pb Ce Ce O O Pb Pb O", "tags": "110110010111001001101111011001000100010100000111100100100011011010001010111222122112212221121211222211121221122221121111221122121121211221221112111111111111111111", "positions_angstrom": [[3.898, 9.824, 11.758], [3.691, 6.702, 9.981], [6.627, 9.704, 5.625], [9.92, 2.529, 13.452], [1.575, 2.012, 10.844], [6.718, 4.893, 7.819], [4.509, 2.993, 8.532], [5.874, 2.973, 9.458], [7.6, 8.615, 7.916], [0.034, 1.098, 12.76], [5.324, 5.934, 11.957], [6.845, 9.389, 14.491], [5.556, 5.339, 5.481], [1.045, 4.351, 6.142], [4.01, 9.944, 10.155], [8.348, 3.036, 8.482], [1.243, 9.675, 5.756], [7.813, 4.604, 10.38], [0.195, 7.142, 12.105], [0.204, 8.68, 6.532], [4.105, 8.228, 12.03], [5.544, 10.357, 14.206], [2.463, 10.43, 12.265], [0.563, 7.482, 10.52], [4.457, 6.346, 7.601], [8.785, 1.975, 14.462], [4.889, 7.145, 11.009], [7.862, 9.688, 6.701], [9.864, 2.401, 6.445], [0.05, 4.2, 10.546], [4.021, 10.445, 8.641], [7.293, 3.114, 6.034], [2.915, 6.08, 5.508], [0.367, 2.707, 9.943], [3.371, 5.82, 8.664], [4.822, 3.277, 6.952], [7.117, 3.914, 9.062], [6.816, 10.336, 9.816], [1.555, 5.878, 6.398], [9.184, 4.612, 11.3], [3.652, 4.265, 9.081], [3.831, 10.454, 5.521], [1.917, 5.953, 7.979], [3.85, 1.557, 8.731], [6.113, 4.17, 6.48], [1.13, 0.617, 11.582], [6.193, 7.8, 10.199], [0.579, 3.405, 14.108], [5.08, 0.024, 12.622], [1.891, 1.73, 6.374], [5.171, 9.845, 7.66], [9.646, 1.701, 10.108], [8.015, 0.734, 7.19], [0.844, 2.901, 6.878], [1.09, 9.912, 17.068], [9.223, 9.119, 6.024], [2.683, 10.059, 7.806], [0.941, 3.118, 8.492], [10.436, 8.775, 9.751], [7.294, 8.841, 9.512], [2.395, 0.167, 6.319], [1.475, 6.532, 12.919], [6.554, 6.217, 17.09], [8.362, 2.306, 7.011], [0.586, 10.05, 10.516], [4.749, 7.971, 5.602], [0.517, 7.113, 6.14], [4.431, 6.442, 5.987], [8.831, 8.694, 10.098], [0.293, 8.938, 8.139], [8.976, 3.448, 12.437], [5.069, 9.499, 6.061], [10.446, 0.45, 16.508], [6.313, 1.997, 20.288], [8.887, 0.443, 18.045], [3.654, 9.068, 22.699], [4.772, 7.319, 22.988], [6.137, 0.316, 24.46], [5.181, 6.968, 14.942], [3.653, 5.573, 22.7], [4.77, 0.318, 22.985], [9.926, 5.399, 18.492], [3.836, 7.278, 17.085], [7.435, 9.062, 24.089], [3.654, 2.07, 22.698], [5.881, 4.191, 15.271], [8.905, 5.565, 22.7], [6.181, 2.062, 22.502], [8.579, 0.312, 24.511], [2.58, 1.739, 19.725], [0.445, 5.569, 20.183], [2.187, 9.066, 24.093], [3.617, 3.529, 19.092], [3.33, 3.82, 24.512], [10.132, 2.048, 18.642], [4.901, 3.692, 20.857], [8.579, 3.811, 24.51], [4.769, 3.821, 22.986], [8.584, 7.314, 24.517], [7.432, 2.062, 24.086], [7.188, 2.6, 15.549], [4.931, 7.265, 20.805], [5.064, 9.097, 18.565], [2.184, 2.068, 24.088], [4.629, 5.348, 16.403], [0.888, 3.819, 24.462], [8.906, 9.062, 22.699], [0.861, 8.927, 20.323], [1.797, 4.111, 19.7], [10.023, 7.314, 22.991], [10.019, 3.814, 22.986], [0.935, 9.057, 22.509], [7.434, 5.563, 24.089], [0.033, 0.276, 20.831], [3.715, 7.506, 19.125], [3.336, 7.321, 24.519], [3.84, 0.257, 19.038], [7.863, 9.193, 17.46], [5.876, 1.346, 14.704], [5.067, 0.427, 20.815], [6.183, 9.06, 22.505], [6.142, 7.314, 24.462], [7.98, 5.168, 18.132], [3.569, 3.836, 17.178], [6.138, 3.817, 24.46], [2.184, 5.569, 24.092], [2.526, 0.008, 17.514], [0.931, 2.062, 22.504], [7.044, 3.902, 19.412], [0.691, 2.195, 20.304], [6.182, 5.564, 22.504], [4.49, 5.504, 18.958], [0.932, 5.562, 22.506], [5.012, 1.955, 18.732], [2.812, 9.261, 19.995], [3.33, 0.32, 24.51], [8.904, 2.061, 22.696], [7.768, 0.779, 19.76], [0.893, 7.313, 24.467], [0.888, 0.318, 24.461], [0.243, 9.418, 18.441], [5.96, 5.495, 20.42], [10.143, 7.384, 20.878], [10.02, 0.313, 22.987], [9.387, 9.713, 14.498], [7.818, 1.115, 11.196], [1.845, 6.981, 19.61], [10.087, 3.815, 20.925], [4.377, 9.562, 15.064], [7.453, 6.484, 19.672], [10.163, 8.433, 12.876], [9.441, 6.033, 12.005], [2.989, 5.633, 15.109], [0.193, 3.441, 16.815], [2.393, 4.51, 13.156], [2.982, 7.751, 14.863], [6.129, 8.411, 16.554], [8.465, 3.997, 16.536], [1.316, 8.748, 15.933], [6.691, 5.915, 13.671], [6.969, 8.92, 20.26], [7.574, 1.448, 17.056]]}, "structure_after_r2SCAN": {"cell_angstrom": [10.5, 10.5, 30.0], "elements": "Si O O Si O O Si O O O O O O O O O O O Si Si O Si O O O O Si Si O O Si O O Si Si O Si O Si Si O O O O Si Si O O O O O O O Si Si O O O Si Si Si O O Si O O O Si O O O Si O Hf Hf O Hf O O O Hf O O Hf O O O O O O Hf Hf Hf O O O O Hf O Hf Hf O O Hf Hf O O Hf O Hf Hf O Hf O Hf O Hf O O O O O Hf O O Hf O O O Hf O O O O O O O O O O O Hf O Hf Pb Pb O O O O O O O Pb Pb Ce Ce O O Pb Pb O", "tags": "110110010111001001101111011001000100010100000111100100100011011010001010111222122112212221121211222211121221122221121111221122121121211221221112111111111111111111", "positions_angstrom": [[3.897, 9.793, 11.715], [3.669, 6.719, 9.969], [6.627, 9.704, 5.625], [9.93, 2.475, 13.379], [1.603, 1.965, 10.813], [6.718, 4.893, 7.819], [4.509, 2.993, 8.532], [5.873, 2.978, 9.458], [7.6, 8.615, 7.916], [0.051, 1.057, 12.7], [5.286, 5.872, 11.892], [6.814, 9.36, 14.33], [5.556, 5.339, 5.481], [1.045, 4.351, 6.142], [3.972, 9.876, 10.119], [8.348, 3.036, 8.482], [1.243, 9.675, 5.756], [7.829, 4.612, 10.368], [0.232, 7.103, 12.032], [0.204, 8.68, 6.532], [4.112, 8.202, 12.028], [5.521, 10.341, 14.072], [2.475, 10.386, 12.26], [0.53, 7.424, 10.434], [4.457, 6.346, 7.601], [8.781, 1.877, 14.342], [4.886, 7.12, 10.984], [7.862, 9.688, 6.701], [9.864, 2.401, 6.445], [0.073, 4.146, 10.558], [4.021, 10.445, 8.641], [7.293, 3.114, 6.034], [2.915, 6.08, 5.508], [0.384, 2.661, 9.928], [3.371, 5.82, 8.664], [4.822, 3.277, 6.952], [7.117, 3.914, 9.062], [6.766, 10.328, 9.794], [1.555, 5.878, 6.398], [9.201, 4.583, 11.281], [3.652, 4.265, 9.081], [3.831, 10.454, 5.521], [1.917, 5.953, 7.979], [3.85, 1.557, 8.731], [6.113, 4.17, 6.48], [1.156, 0.572, 11.551], [6.194, 7.787, 10.199], [0.589, 3.364, 14.013], [5.103, 0.038, 12.486], [1.891, 1.73, 6.374], [5.171, 9.845, 7.66], [9.67, 1.645, 10.059], [8.015, 0.734, 7.19], [0.844, 2.901, 6.878], [1.099, 9.81, 16.811], [9.223, 9.119, 6.024], [2.683, 10.059, 7.806], [0.941, 3.118, 8.492], [10.424, 8.761, 9.733], [7.278, 8.843, 9.506], [2.395, 0.167, 6.319], [1.544, 6.488, 12.792], [6.571, 6.176, 16.854], [8.362, 2.306, 7.011], [0.631, 10.005, 10.487], [4.749, 7.971, 5.602], [0.517, 7.113, 6.14], [4.431, 6.442, 5.987], [8.82, 8.744, 10.104], [0.293, 8.938, 8.139], [8.964, 3.407, 12.395], [5.069, 9.499, 6.061], [10.441, 0.328, 16.247], [6.294, 1.912, 20.018], [8.904, 0.37, 17.84], [3.622, 8.957, 22.417], [4.74, 7.209, 22.706], [6.104, 0.206, 24.178], [5.185, 6.912, 14.745], [3.621, 5.462, 22.417], [4.737, 0.208, 22.703], [9.931, 5.345, 18.241], [3.789, 7.196, 16.835], [7.403, 8.951, 23.806], [3.622, 1.96, 22.415], [5.891, 4.146, 15.085], [8.872, 5.455, 22.418], [6.149, 1.952, 22.22], [8.547, 0.202, 24.228], [2.584, 1.643, 19.475], [0.443, 5.47, 19.946], [2.154, 8.956, 23.81], [3.595, 3.422, 18.812], [3.298, 3.709, 24.23], [10.168, 1.957, 18.357], [4.869, 3.595, 20.568], [8.547, 3.7, 24.227], [4.737, 3.71, 22.703], [8.552, 7.203, 24.234], [7.4, 1.951, 23.804], [7.2, 2.553, 15.396], [4.888, 7.14, 20.531], [5.062, 9.005, 18.299], [2.152, 1.958, 23.806], [4.605, 5.279, 16.217], [0.856, 3.708, 24.179], [8.874, 8.951, 22.417], [0.856, 8.814, 20.061], [1.766, 4.003, 19.392], [9.991, 7.203, 22.709], [9.987, 3.703, 22.704], [0.903, 8.946, 22.226], [7.402, 5.452, 23.806], [0.008, 0.166, 20.535], [3.691, 7.416, 18.864], [3.304, 7.21, 24.236], [3.83, 0.168, 18.772], [7.901, 9.116, 17.235], [5.847, 1.315, 14.594], [5.058, 0.326, 20.532], [6.15, 8.949, 22.222], [6.11, 7.203, 24.18], [7.983, 5.116, 17.902], [3.536, 3.727, 16.902], [6.106, 3.706, 24.178], [2.152, 5.458, 23.809], [2.519, -0.062, 17.249], [0.899, 1.952, 22.222], [7.041, 3.81, 19.135], [0.692, 2.092, 20.036], [6.15, 5.453, 22.221], [4.5, 5.401, 18.631], [0.9, 5.452, 22.224], [5.005, 1.86, 18.453], [2.801, 9.166, 19.712], [3.298, 0.209, 24.228], [8.871, 1.95, 22.414], [7.771, 0.694, 19.542], [0.86, 7.202, 24.185], [0.856, 0.208, 24.179], [0.268, 9.3, 18.175], [5.932, 5.392, 20.145], [10.115, 7.28, 20.596], [9.988, 0.202, 22.704], [9.344, 9.67, 14.378], [7.828, 1.074, 11.155], [1.851, 6.869, 19.394], [10.07, 3.708, 20.644], [4.351, 9.519, 14.882], [7.432, 6.401, 19.44], [10.273, 8.41, 12.807], [9.48, 5.996, 11.994], [3.029, 5.521, 14.871], [0.258, 3.506, 16.644], [2.415, 4.401, 12.975], [2.971, 7.665, 14.591], [6.135, 8.347, 16.324], [8.482, 3.955, 16.308], [1.339, 8.639, 15.692], [6.724, 5.832, 13.553], [6.952, 8.836, 19.985], [7.587, 1.387, 16.885]]}, "run_times": ["melt and quench of 2 cells with the learned potential PET-MAD, 64 runs (162 atoms): 2,190 to 7,304 s each on 4 vCPUs (AMD EPYC, Intel Xeon).", "r²SCAN relaxation, 128 runs (162 atoms): 320 to 14,587 s each on 16 vCPUs (AMD EPYC, Intel Xeon).", "HSE06 single point, 3 runs (162 atoms): 591 to 923 s each on 16 vCPUs (AMD EPYC)."]}